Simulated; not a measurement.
{"formula": "KBeScF6", "space_group": "P2_1/m", "property": "relaxed structure and formation energy", "method": {"name": "r²SCAN", "program": "dft", "known_error": "On oxides and halides in our tests, it missed measured formation enthalpies by 0.07 eV per atom and volumes by 1% on average. Its competing phases and elements may have used any of our builds. Put on one zero, their energies agreed within 0.13 meV per atom in nine of ten, but about one magnetic run in fifty ended in another state."}, "notes": ["A learned potential took the relaxation's first steps, and DFT finished it. No distortion of lower symmetry was looked for, except any that an order of spins or orbitals brings, so the crystal may be unstable against one.", "The hull is built from a list of measured and predicted phases of these elements, in the same method. Most of those were relaxed by a learned potential and then loosely by DFT, which in a few left the potential's cell as it was.", "In our tests the cohesive energies of 22 transition metals missed by 0.4 eV per atom on average, and a compound carries its elements' errors in proportion.", "A label such as F1 counts that element's sites, in the structure's order.", "The formation energy is relative to bcc K, hcp Be, hcp Sc (ferromagnetic in r²SCAN, unlike the real metal; the moments lower that metal by about 40 meV per Sc atom) and F₂ molecules.", "Our list of phases has no other structure of this formula, so none was compared.", "The gap of a halide in r²SCAN is typically 25 to 35% too narrow, by our tests."], "values": {"formation_energy_eV_per_atom": -3.784, "energy_above_hull_meV_per_atom": 0, "cohesive_energy_eV_per_atom": 5.33, "band_gap_eV": 6.81, "gap_is_direct": true, "least_direct_gap_eV": 6.81, "density_g_per_cm3": 3.25, "volume_Å3_per_atom": 11.76, "magnetic_order": "none", "dimensions_of_bonding": 3, "is_polar": false, "nearest_neighbours_Å": {"Be–F": 1.52, "Sc–F": 2.08, "K–F": 2.72}, "neighbours": {"K": "12 F at 2.72 to 3.16 Å [distorted KF₁₂ anticuboctahedron; 2 more F at 3.55 Å]", "Be": "4 F (1 at 1.52, 1 at 1.55 and 2 at 1.56 Å) [BeF₄ tetrahedron]", "Sc": "8 F (7 at 2.08 to 2.14 and 1 at 2.42 Å)", "F1": "1 Be at 1.52 Å, 1 Sc at 2.14 Å and 1 K at 3.16 Å", "F2": "1 Be at 1.55 Å, 1 Sc at 2.42 Å and 3 K (2 at 2.79 and 1 at 2.85 Å)", "F3": "1 Be at 1.56 Å, 1 Sc at 2.08 Å and 2 K at 2.85 and 2.95 Å", "F4": "2 Sc at 2.11 and 2.12 Å (112° apart) and 2 K at 2.72 and 2.75 Å"}, "shortest_distances_of_other_pairs_Å": {"K–Be": 3.18, "Sc–Sc": 3.49, "Be–Sc": 3.54, "K–K": 3.71, "K–Sc": 3.83}, "lowest_mixture_of_other_formulas": [{"formula": "KSc2F7", "space_group": "Cmmm", "share_of_atoms": 0.556, "formation_energy_eV_per_atom": -4.063, "structure_is_from": "the Materials Project"}, {"formula": "KBe2F5", "space_group": "C2", "share_of_atoms": 0.444, "formation_energy_eV_per_atom": -3.43, "structure_is_by_analogy": true}], "energy_above_that_mixture_meV_per_atom": -3}, "structure": {"cell": {"a": 6.322, "b": 5.476, "c": 6.654, "beta": 113.23}, "sites": [["K", "2e", 0.0648, 0.25, 0.2033], ["Be", "2e", 0.7666, 0.25, 0.54], ["Sc", "2e", 0.3954, 0.25, 0.8256], ["F", "2e", 0.5536, 0.25, 0.5942], ["F", "2e", 0.988, 0.25, 0.752], ["F", "4f", 0.2315, 0.5226, 0.6002], ["F", "4f", 0.3321, 0.4992, 0.0387]], "relaxed_in": "r²SCAN", "before_relaxation": {"source": "a guess, made by putting other elements into another crystal's structure, and relaxing or resizing it with learned potentials", "space_group": "P2_1/m", "cell": {"a": 6.275, "b": 5.476, "c": 6.731, "beta": 113.61}, "sites": [["K", "2e", 0.0693, 0.25, 0.204], ["Be", "2e", 0.7666, 0.25, 0.5391], ["Sc", "2e", 0.3932, 0.25, 0.8254], ["F", "2e", 0.5555, 0.25, 0.597], ["F", "2e", 0.9923, 0.25, 0.7499], ["F", "4f", 0.2328, 0.5235, 0.6002], ["F", "4f", 0.3307, 0.5001, 0.0375]]}}, "notes_on_the_results": {"notes": ["Through its 4 F, Be shares corners with 4 Sc. Through its 8 F, Sc shares edges with 2 Sc, and corners with 4 Be. That count leaves out K.", "The relaxed crystal is itself among the listed phases, one built by analogy with a form of KLuBeF₆.", "No moments survive from a start with parallel spins.", "The band gap is direct, at the zone-boundary point k = (0.5, 0, −0.5). Here k is in the reciprocal axes of the conventional cell."]}, "run_times": {"relaxation_and_ground_state": ["The learned potential PET-MAD, first guess at the structure, which DFT may not use (18 atoms): 10 s on 4 vCPUs (AMD EPYC).", "r²SCAN single point (18 atoms, 60 k-points, spin-polarised): 36 s on 4 vCPUs (Intel Xeon).", "r²SCAN single point (18 atoms, 192 k-points): 14 s on 16 vCPUs (Intel Xeon).", "r²SCAN relaxation (18 atoms, 60 k-points, 5 steps): 8 s on 16 vCPUs (Intel Xeon).", "r²SCAN single point with band energies (18 atoms, 60 k-points, bands at 102 k-points): 12 s on 16 vCPUs (Intel Xeon).", "r²SCAN single point with band energies (18 atoms, 60 k-points, bands at 5 k-points): 14 s on 4 vCPUs (Intel Xeon).", "Together these used 13 vCPU-minutes."]}}